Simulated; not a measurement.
{"material": "P6₃/mmc Ti₂AlN(10-10) on Pnma NiSi(001)", "family": "joints between two conductors", "design": {"substrate": "NiSi", "film": "Ti2AlN", "fit": 1}, "method": "One abrupt interface between two stoichiometric slabs in vacuum, at 0 K, with the film strained to the substrate. Indices are on the axes of each space group's standard setting. Each crystal was relaxed beforehand in r²SCAN+rVV10 in VASP. The learned potential PET-MAD ranked its faces and endings, and with D3 chose the arrangement, and but for magnetic metals and some other magnets set the film's thinning and inner displacements and each slab's far face, which DFT holds as they are. r²SCAN+rVV10 in our DFT code (PAW, 480 eV, dipole correction) relaxed up to 6 Å on each side of the interface, and the same atoms of each slab alone, for up to three pairs of endings. The values are those of the pair with the highest work of separation less the cost of its two cuts, which is the potential's less what the bare slabs gain in DFT.", "check_against_measurements": {"summary": "The works were compared with published values for 30 pairs. The 6 pairs of solid elements, whose values rest on estimated surface energies, were 0.27 J/m² off (root mean square), but the 24 of a metal on a carbide, nitride or boride, mostly measured as liquid drops and then raised by 28% (the median by which the solid metals' calculated surface energies exceed their liquids' measured surface tensions), were 1.3 J/m² too high on average, and their differences hardly beat predicting none (1.15 against 1.26 J/m²). The work functions of 41 faces, nearly all of elements, were 0.31 eV off, and 0.11 eV too low on average. Works between other compounds, and the distance, are unchecked. About a fifth of the library was added after this comparison: most of its magnets, ordered alloys and semimetals, every crystal of over 24 atoms, and those with Pr, Nd or a noble gas.", "properties": {"work of separation": {"bar": "missed, with an error in a change of 1.18 J/m², against a bar of 0.45 and 1.44 for predicting no change", "least_change_taken_as_resolved": "1.45 J/m²"}, "contact potential": {"bar": "missed, with an error in a change of 0.41 eV, against a bar of 0.30 and 0.82 for predicting no change", "least_change_taken_as_resolved": "0.45 eV"}}}, "warnings": ["Nothing tests how far the two crystals would react in time, or whether this interface could be grown. Other faces, endings or oxygen contents can give very different values."], "substrate": {"formula": "NiSi", "space_group": "Pnma", "lattice_lengths_A": [5.109, 3.329, 5.567], "face": "(001)", "cells_in_the_ending": 1, "outer_planes_before_relaxing": "Si, Ni at 0.6 Å, Ni at 1.3 Å, Si at 1.9 Å", "on_the_relaxed_bare_face": "each element's outermost atom lies at a depth of 0.0 Å for Si and 0.6 Å for Ni", "bare_work_function_eV": 4.62}, "film": {"formula": "Ti2AlN", "space_group": "P6_3/mmc", "lattice_lengths_A": [2.975, 2.975, 13.605], "face": "(10-10)", "cells_in_the_ending": 1, "outer_planes_before_relaxing": "Al, Ti₂ at 0.9 Å, N₂ at 1.7 Å, Ti₂Al at 2.6 Å", "on_the_relaxed_bare_face": "each element's outermost atom lies at a depth of 0.0 Å for Al, 0.7 Å for Ti and 1.3 Å for N", "note": "The lattice lengths are the unstrained crystal's, and the bare levels the strained film's.", "bare_work_function_eV": 4.01}, "fit": "2 cells of Ti₂AlN(10-10) on 5 of NiSi(001), with [1-210] along [1-10], in 85.0 Å² and 180 atoms; the film is strained by +2.7% and +2.3% in the plane and −0.7% along its normal", "values": {"work_of_separation_J_per_m2": 2.48, "shortest_distance_across_A": 1.86, "contact_potential_eV": -0.61}, "standard_errors": {}, "definitions": {"work_of_separation_J_per_m2": "The energy to part the interface into two relaxed slabs, with the film still strained.", "shortest_distance_across_A": "The shortest distance between an atom of the substrate and one of the film.", "contact_potential_eV": "The film's work function less the substrate's, on the bare faces that join."}, "search": ["the learned potential PET-MAD, with D3's dispersion, relaxed 32 placings, and has a work of separation of 2.85 J/m² for this one", "NiSi ends, before relaxing and in one cell of its face, in Si, Ni at 0.6 Å, Ni at 1.3 Å, Si at 1.9 Å", "Ti₂AlN ends, before relaxing and in one cell of its face, in Al, Ti₂ at 0.9 Å, N₂ at 1.7 Å, Ti₂Al at 2.6 Å"], "other_endings": [], "bonding": "shortest distance across 1.86 Å (N–Si, the film's atom first); contacts within 1.17 times their covalent radii and 0.7 Å of both atoms' shortest: N–Si 2.4 per nm² at 1.86–1.88 Å, Al–Ni 5.9 per nm² at 2.41–2.83 Å, Ti–Si 9.4 per nm² at 2.45–2.96 Å, Al–Si 1.2 per nm² at 2.50 Å, Ti–Ni 12.9 per nm² at 2.55–3.13 Å", "structure": {"cell_A": [[3.329, 5.109, 0.0], [-13.314, 5.109, 0.0], [0.0, 0.0, 40.32]], "symbols": "Si Ni Ni Si Si Ni Ni Si Si Ni Ni Si Si Ni Ni Si Si Ni Ni Si Si Ni Ni Si Si Ni Ni Si Si Ni Ni Si Si Ni Ni Si Si Ni Ni Si Si Ni Ni Si Si Ni Ni Si Si Ni Ni Si Si Ni Ni Si Si Ni Ni Si Si Ni Ni Si Si Ni Ni Si Si Ni Ni Si Si Ni Ni Si Si Ni Ni Si Si Ni Ni Si Si Ni Ni Si Si Ni Ni Si Si Ni Ni Si Si Ni Ni Si Al Ti Ti N N Ti Ti Al Ti Ti Al N N Ti Ti Al Ti Ti Al N N Ti Ti Al Ti Ti Al N N Ti Ti Al Ti Ti Al N N Ti Ti Al Al Ti Ti N N Ti Ti Al Ti Ti Al N N Ti Ti Al Ti Ti Al N N Ti Ti Al Ti Ti Al N N Ti Ti Al Ti Ti Al N N Ti Ti Al", "substrate_atoms": 100, "positions_from_the_learned_potential_A": [[-7.49, 6.04, 7.13], [-9.15, 7.53, 7.55], [-12.48, 5.02, 8.21], [-7.49, 8.57, 8.69], [-9.15, 6.72, 9.7], [-7.49, 5.13, 10.26], [-7.49, 7.71, 10.92], [-9.15, 9.3, 11.52], [-7.49, 6.02, 12.43], [-9.15, 7.62, 13.02], [-12.48, 5.07, 13.7], [-7.49, 8.58, 14.29], [-9.22, 6.74, 15.19], [-7.46, 5.17, 15.64], [-7.6, 7.8, 16.44], [-9.31, 9.32, 17.1], [-7.54, 5.99, 17.68], [-9.25, 7.56, 18.64], [-12.72, 5.08, 19.25], [-7.5, 8.94, 19.02], [-4.16, 6.04, 7.13], [-5.83, 7.53, 7.55], [-9.15, 5.02, 8.21], [-7.49, 3.46, 8.69], [-5.82, 6.72, 9.7], [-4.16, 5.13, 10.26], [-4.16, 7.71, 10.92], [-9.15, 4.19, 11.52], [-4.16, 6.02, 12.43], [-5.82, 7.62, 13.02], [-9.15, 5.07, 13.7], [-7.49, 3.47, 14.29], [-5.79, 6.76, 15.23], [-4.01, 5.17, 15.85], [-4.09, 7.67, 16.48], [-9.15, 4.18, 16.84], [-3.99, 5.99, 18.09], [-5.94, 7.49, 18.29], [-8.9, 4.96, 19.01], [-7.4, 3.24, 18.87], [-0.83, 6.04, 7.13], [-5.83, 2.42, 7.55], [-5.82, 5.02, 8.21], [-4.16, 3.46, 8.69], [-2.5, 6.72, 9.7], [-0.83, 5.13, 10.26], [-4.16, 2.6, 10.92], [-5.82, 4.19, 11.52], [-0.83, 6.02, 12.43], [-5.82, 2.51, 13.02], [-5.82, 5.07, 13.7], [-4.16, 3.47, 14.29], [-2.38, 6.75, 15.23], [-0.75, 5.11, 15.88], [-4.0, 2.61, 16.48], [-5.74, 4.13, 16.88], [-0.64, 6.02, 18.04], [-5.31, 2.6, 18.66], [-5.95, 5.04, 18.95], [-4.04, 3.93, 19.96], [-10.82, 6.04, 7.13], [0.83, 2.42, 7.55], [0.83, 5.02, 8.21], [-10.82, 8.57, 8.69], [0.83, 1.61, 9.7], [-10.82, 5.13, 10.26], [-10.82, 7.71, 10.92], [0.83, 4.19, 11.52], [-10.82, 6.02, 12.43], [0.83, 2.51, 13.02], [0.83, 5.07, 13.7], [-10.82, 8.58, 14.29], [0.73, 1.62, 15.25], [-10.94, 5.18, 15.82], [-10.85, 7.7, 16.46], [0.74, 3.96, 17.32], [-11.05, 6.2, 18.11], [0.34, 2.47, 19.11], [0.58, 4.9, 19.55], [-11.02, 8.57, 19.89], [-0.83, 0.94, 7.13], [-2.5, 2.42, 7.55], [-2.5, 5.02, 8.21], [-0.83, 3.46, 8.69], [-2.5, 1.61, 9.7], [2.5, 5.13, 10.26], [-0.83, 2.6, 10.92], [-2.5, 4.19, 11.52], [-0.83, 0.91, 12.43], [-2.5, 2.51, 13.02], [-2.5, 5.07, 13.7], [-0.83, 3.47, 14.29], [-2.49, 1.63, 15.15], [2.31, 5.11, 15.91], [-0.96, 2.54, 16.55], [-2.39, 4.22, 17.25], [-1.14, 0.88, 18.17], [-2.52, 2.57, 18.86], [-2.23, 5.13, 19.41], [-1.11, 3.53, 20.72], [-1.78, 2.39, 33.19], [-2.85, 4.91, 32.49], [0.95, 2.42, 32.49], [-10.53, 8.15, 31.9], [-4.69, 4.3, 31.9], [-4.78, 6.18, 31.02], [-8.77, 8.82, 31.02], [-0.95, 3.67, 30.83], [-2.03, 6.21, 30.1], [1.79, 3.68, 30.1], [-9.27, 3.68, 30.18], [-9.68, 9.41, 29.29], [-3.87, 5.59, 29.29], [-5.68, 4.95, 28.44], [-9.54, 7.5, 28.44], [-1.78, 2.4, 28.38], [-2.88, 4.96, 27.59], [0.98, 2.38, 27.59], [-6.77, 7.51, 27.6], [-10.52, 8.14, 26.74], [-4.7, 4.31, 26.74], [-4.84, 6.23, 25.9], [-8.72, 8.78, 25.89], [-0.94, 3.67, 25.86], [-2.03, 6.22, 25.04], [1.78, 3.67, 25.03], [-9.27, 3.68, 25.17], [-9.75, 9.44, 24.18], [-3.8, 5.58, 24.19], [-5.61, 4.96, 23.4], [-9.59, 7.48, 23.43], [-1.78, 2.38, 23.25], [-2.83, 5.02, 22.4], [0.94, 2.33, 22.31], [-6.84, 7.37, 22.9], [-12.2, 5.52, 21.65], [-2.99, 6.94, 21.72], [-4.65, 6.32, 20.78], [-8.69, 8.65, 21.15], [-9.23, 3.59, 20.94], [-0.12, 4.95, 33.19], [-4.51, 2.36, 32.49], [2.61, 4.98, 32.49], [-12.19, 5.6, 31.9], [-3.02, 6.85, 31.9], [-6.45, 3.63, 31.02], [-10.43, 6.27, 31.02], [-2.61, 1.12, 30.83], [-3.7, 3.65, 30.1], [0.13, 1.13, 30.1], [-7.6, 6.23, 30.18], [-11.34, 6.86, 29.29], [-5.54, 3.04, 29.29], [-4.02, 7.5, 28.44], [-11.2, 4.95, 28.44], [-0.12, 4.95, 28.38], [-4.55, 2.4, 27.59], [2.64, 4.94, 27.59], [-8.44, 4.96, 27.6], [-12.18, 5.59, 26.74], [-3.03, 6.86, 26.74], [-6.5, 3.67, 25.9], [-10.38, 6.22, 25.89], [-2.61, 1.11, 25.87], [-3.68, 3.67, 25.04], [0.13, 1.12, 25.02], [-7.61, 6.22, 25.23], [-11.43, 6.88, 24.16], [-5.46, 3.02, 24.2], [-4.02, 7.55, 23.41], [-11.18, 4.9, 23.4], [-0.08, 4.98, 23.25], [-4.54, 2.39, 22.45], [2.65, 4.92, 22.39], [-8.36, 5.08, 22.86], [-10.56, 8.05, 21.65], [-4.61, 4.34, 21.67], [-6.5, 3.76, 21.08], [-10.47, 6.11, 20.78], [-7.47, 6.4, 20.36]], "relaxed_positions_A": [[-7.49, 6.04, 7.13], [-9.15, 7.53, 7.55], [-12.48, 5.02, 8.21], [-7.49, 8.57, 8.69], [-9.15, 6.72, 9.7], [-7.49, 5.13, 10.26], [-7.49, 7.71, 10.92], [-9.15, 9.3, 11.52], [-7.49, 6.02, 12.43], [-9.15, 7.62, 13.02], [-12.48, 5.07, 13.7], [-7.49, 8.58, 14.29], [-9.22, 6.73, 15.19], [-7.46, 5.17, 15.66], [-7.62, 7.79, 16.45], [-9.31, 9.33, 17.13], [-7.54, 6.0, 17.72], [-9.26, 7.59, 18.7], [-12.78, 5.06, 19.28], [-7.51, 8.99, 19.1], [-4.16, 6.04, 7.13], [-5.83, 7.53, 7.55], [-9.15, 5.02, 8.21], [-7.49, 3.46, 8.69], [-5.82, 6.72, 9.7], [-4.16, 5.13, 10.26], [-4.16, 7.71, 10.92], [-9.15, 4.19, 11.52], [-4.16, 6.02, 12.43], [-5.82, 7.62, 13.02], [-9.15, 5.07, 13.7], [-7.49, 3.47, 14.29], [-5.81, 6.76, 15.24], [-4.04, 5.16, 15.86], [-4.12, 7.67, 16.5], [-9.16, 4.2, 16.89], [-4.02, 6.0, 18.14], [-5.96, 7.52, 18.34], [-8.92, 4.99, 19.06], [-7.4, 3.25, 18.94], [-0.83, 6.04, 7.13], [-5.83, 2.42, 7.55], [-5.82, 5.02, 8.21], [-4.16, 3.46, 8.69], [-2.5, 6.72, 9.7], [-0.83, 5.13, 10.26], [-4.16, 2.6, 10.92], [-5.82, 4.19, 11.52], [-0.83, 6.02, 12.43], [-5.82, 2.51, 13.02], [-5.82, 5.07, 13.7], [-4.16, 3.47, 14.29], [-2.42, 6.75, 15.24], [-0.75, 5.11, 15.87], [-4.02, 2.62, 16.49], [-5.75, 4.12, 16.96], [-0.67, 6.03, 18.03], [-5.29, 2.61, 18.73], [-5.95, 5.05, 19.02], [-4.03, 3.91, 20.06], [-10.82, 6.04, 7.13], [0.83, 2.42, 7.55], [0.83, 5.02, 8.21], [-10.82, 8.57, 8.69], [0.83, 1.61, 9.7], [-10.82, 5.13, 10.26], [-10.82, 7.71, 10.92], [0.83, 4.19, 11.52], [-10.82, 6.02, 12.43], [0.83, 2.51, 13.02], [0.83, 5.07, 13.7], [-10.82, 8.58, 14.29], [0.73, 1.63, 15.27], [-10.95, 5.17, 15.85], [-10.83, 7.68, 16.47], [0.74, 3.93, 17.32], [-11.12, 6.29, 18.23], [0.23, 2.51, 19.15], [0.58, 4.92, 19.49], [-11.08, 8.55, 19.97], [-0.83, 0.94, 7.13], [-2.5, 2.42, 7.55], [-2.5, 5.02, 8.21], [-0.83, 3.46, 8.69], [-2.5, 1.61, 9.7], [2.5, 5.13, 10.26], [-0.83, 2.6, 10.92], [-2.5, 4.19, 11.52], [-0.83, 0.91, 12.43], [-2.5, 2.51, 13.02], [-2.5, 5.07, 13.7], [-0.83, 3.47, 14.29], [-2.5, 1.64, 15.16], [2.31, 5.1, 15.91], [-0.97, 2.55, 16.56], [-2.41, 4.22, 17.25], [-1.15, 0.89, 18.16], [-2.53, 2.59, 18.87], [-2.26, 5.12, 19.41], [-1.13, 3.55, 20.78], [-1.77, 2.39, 33.29], [-2.83, 4.91, 32.59], [0.97, 2.42, 32.59], [-10.51, 8.15, 32.01], [-4.67, 4.3, 32.01], [-4.76, 6.18, 31.12], [-8.75, 8.82, 31.13], [-0.93, 3.67, 30.94], [-2.02, 6.21, 30.2], [1.81, 3.68, 30.2], [-9.25, 3.68, 30.28], [-9.66, 9.41, 29.39], [-3.86, 5.59, 29.39], [-5.67, 4.95, 28.54], [-9.52, 7.5, 28.55], [-1.77, 2.39, 28.49], [-2.87, 4.96, 27.7], [0.99, 2.38, 27.7], [-6.76, 7.51, 27.71], [-10.5, 8.14, 26.85], [-4.68, 4.31, 26.85], [-4.82, 6.23, 26.01], [-8.7, 8.77, 25.99], [-0.93, 3.66, 25.95], [-2.01, 6.22, 25.15], [1.79, 3.67, 25.14], [-9.25, 3.68, 25.28], [-9.73, 9.42, 24.28], [-3.78, 5.58, 24.3], [-5.59, 4.97, 23.49], [-9.58, 7.48, 23.5], [-1.78, 2.38, 23.36], [-2.79, 5.01, 22.5], [0.94, 2.31, 22.5], [-6.82, 7.38, 23.0], [-12.21, 5.52, 21.77], [-2.96, 6.93, 21.84], [-4.64, 6.34, 20.88], [-8.7, 8.65, 21.22], [-9.24, 3.6, 21.0], [-0.1, 4.95, 33.29], [-4.5, 2.36, 32.59], [2.63, 4.98, 32.59], [-12.18, 5.6, 32.01], [-3.0, 6.85, 32.01], [-6.43, 3.63, 31.12], [-10.42, 6.26, 31.13], [-2.6, 1.12, 30.94], [-3.68, 3.65, 30.2], [0.15, 1.13, 30.2], [-7.59, 6.23, 30.28], [-11.33, 6.86, 29.39], [-5.52, 3.04, 29.39], [-4.0, 7.5, 28.54], [-11.19, 4.95, 28.55], [-0.1, 4.95, 28.49], [-4.53, 2.4, 27.7], [2.66, 4.94, 27.7], [-8.42, 4.95, 27.71], [-12.17, 5.59, 26.85], [-3.02, 6.86, 26.85], [-6.48, 3.68, 26.0], [-10.37, 6.22, 26.0], [-2.6, 1.11, 25.98], [-3.66, 3.67, 25.15], [0.14, 1.11, 25.13], [-7.6, 6.22, 25.32], [-11.41, 6.86, 24.28], [-5.46, 3.03, 24.31], [-4.02, 7.56, 23.51], [-11.16, 4.89, 23.5], [-0.06, 5.0, 23.42], [-4.52, 2.4, 22.59], [2.64, 4.94, 22.52], [-8.35, 5.07, 22.96], [-10.61, 8.07, 21.73], [-4.58, 4.34, 21.79], [-6.48, 3.76, 21.16], [-10.49, 6.09, 20.89], [-7.47, 6.39, 20.44]], "largest_force_eV_per_A": 0.072}, "run_times": ["structure search with the learned potential PET-MAD and D3 (180 atoms): 368 s on 16 vCPUs (AMD EPYC).", "r²SCAN+rVV10 relaxation of a slab in our DFT code, 3 runs (80 to 180 atoms): 116 to 627 s each on 16 vCPUs (AMD EPYC).", "r²SCAN+rVV10 single point of a slab in our DFT code, 3 runs (80 to 180 atoms): 35 to 423 s each on 16 vCPUs (AMD EPYC, Intel Xeon)."]}